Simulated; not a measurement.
{"property": "hyperfine couplings of a paramagnetic defect, as ESR and ENDOR would see them", "host": "α-quartz SiO₂", "formula": "SiO2", "defect": "As on a site of Si next to Ge on a site of Si", "symbol": "As_Si–Ge_Si", "charge": 0, "spin_S": "1/2", "method": "Every coupling is calculated by DFT, and not measured, in the plane-wave PAW program VASP 6.6.1 (a patched build), with the tensors as in Szász, Hornos, Marsman and Gali (Phys. Rev. B 88, 075202). Each is under its method's name: the screened hybrid HSE06; DD-PBE0, an unscreened hybrid with a share of 1/ε∞ = 0.417 of exact exchange (with ε∞ from r²SCAN in our DFT code); the meta-GGA r²SCAN; or the GGA PBEsol. With less exact exchange a trapped carrier tends to spread further. The cell has 144 sites, on r²SCAN's lattice from our DFT code, with the Γ point alone, a cutoff of 400 eV and the PAW files As_GW, Ge_d_GW, O and Si_GW. The starting structure and the spin came from an earlier search over sites, shapes and spins, in r²SCAN and HSE06 in our DFT code. HSE06 relaxed it at that spin, aiming at forces under 0.05 eV/Å. Each method was then made self-consistent at that one structure and spin, from HSE06's orbitals. The contact term includes VASP's perturbative term for the core's polarisation at O, which VASP finds with a GGA's potential in every method. It leaves out the frozen core's polarisation at As, Ge and Si. The calculation is scalar-relativistic, with no spin–orbit coupling, and so has no g shift and no orbital term. It has no vibrations either. Nuclear spins, moments and abundances are from EasySpin's table, after Stone (IAEA INDC(NDS)-0658 and 0650).", "lab_check": "For nuclei other than transition-metal guests' own, the method passed its check against 73 measured couplings of 45 centres: HSE06's median error in a coupling's size was 7%, with 65 within 30%. DD-PBE0's was 7%, r²SCAN's 10% and PBEsol's 19%. HSE06's median error in 16 measured quadrupole couplings' sizes was 8%, and 58 of 71 centres had the point group of their source's model. Signs weren't checked, and many of the measured values were read from abstracts or from others' tables. Another 8 measured centres have no finished calculation.", "known_error": "In tests in HSE06 on a few centres, the largest coupling of the atom with the most spin changed by up to 7% in a cell twice as large (5 centres, in SiC, AlN, Si₃N₄ and HfO₂), by up to 3% with a higher cutoff and finer grids (9 centres), and by under 1% when relaxed further (10). In the first two of those tests, weaker couplings changed by up to 11% and 6%. All of those were at the Γ point. For five more centres in smaller cells of InGaZnO₄, In₂O₃ and ZnO, three of them at a mean-value point, the higher cutoff and finer grids changed none by over 4%. In narrower gaps the spin reaches further, and the errors are larger: for Se⁺ in Si, in PBEsol, 512 sites on a mesh changed the nearest Si's coupling by about 20%, and a weaker one by over a factor of two. Each PAW file was tested on a few small radicals or free ions, against all-electron X2C in PySCF in the same functional, with the coupling's operator by our own code. Each isotope below has VASP's error in a for the worst test with s-like spin, and for the worst with pure p or d spin, whose a comes from polarisation alone, where there was such a test. Those errors are percentages of the all-electron HSE06 value, and a positive one lies on the side away from zero. With p or d spin, much of r²SCAN's and PBEsol's difference from HSE06 in a is this error in the core's treatment, so b and the atoms' spins compare the functionals more fairly. The field gradients weren't tested in that way. Quadrupole couplings of B, Zn, Ga, Ge and In may be somewhat off. Searching 61 defects again, with three times the random moves, found a lower state at 7 of their 183 stable charges (4%).", "definitions": "Couplings are for H = S·A·I, with the state's whole spin S, and include the sign of the isotope's magnetic moment. The isotropic part a is the contact term. The axial part b is half of the dipolar principal value of largest size, so an axial tensor has a + 2b along its axis and a − b across it. At g = 2, 28.0 MHz splits a line by 1 mT. Vzz is the electric field gradient's principal value of largest size, and η is |Vxx − Vyy|/|Vzz|. In the methods other than HSE06, b and Vzz are from the principal values whose axes lie nearest to HSE06's. An atom's spin is the net spin, in electrons, of all the space that is nearer to it than to any other atom, so a vacancy's is shared among its neighbours. The parts by angular momentum are those within its PAW sphere, which misses much of a diffuse orbital and can take in some of a neighbour's. Places are in Å from the defect's middle. They and the axes are in the Cartesian frame of the primitive cell below. A small v is a vacancy.", "notes": ["In the search this charge was never the lowest, at any Fermi level in the gap, so it would be seen only out of equilibrium, as after light or irradiation."], "structure_in_HSE06": {"in_words": "One Ge lies on a 4-fold site of Si, with 4 O at 1.71 to 1.75 Å. One As lies on a 4-fold site of Si, with 4 O at 1.73 to 1.86 Å. Those two atoms are 3.00 Å apart.", "atoms_as_element_x_y_z_spin": ["Ge 0.35 1.13 0.93 0.00", "As -0.35 -1.13 -0.93 0.36", "O -0.54 2.48 1.48 0.00", "O -1.08 -2.61 -0.41 0.03", "O 1.40 0.50 2.15 0.00", "O -1.48 -0.60 -2.13 0.03", "O 1.35 1.63 -0.39 0.01", "O -0.88 -0.03 0.48 0.29", "O 0.89 -1.87 -2.02 0.24"]}, "spin_on_all_atoms_by_element": {"HSE06": {"As": 0.36, "Ge": 0.0, "O": 0.63, "Si": 0.01}, "DD-PBE0": {"As": 0.37, "Ge": 0.0, "O": 0.63, "Si": 0.01}, "r²SCAN": {"As": 0.36, "Ge": 0.0, "O": 0.64, "Si": 0.01}, "PBEsol": {"As": 0.34, "Ge": 0.0, "O": 0.64, "Si": 0.01}}, "isotopes": {"⁷⁵As": {"I": "3/2", "γ/2π_MHz/T": 7.315, "Q_barn": 0.314, "natural_abundance_percent": 100.0, "tests_on_radicals": {"with s-like spin": {"all_electron_a_in_HSE06_MHz": 1127, "VASP's_error_percent": {"HSE06": 2, "r²SCAN": -3, "PBEsol": 3}}, "with pure p spin": {"all_electron_a_in_HSE06_MHz": -25.0, "VASP's_error_percent": {"HSE06": 43, "r²SCAN": 218, "PBEsol": -30}}, "VASP's_error_in_b_in_HSE06_percent": 1}}, "⁷³Ge": {"I": "9/2", "γ/2π_MHz/T": -1.49, "Q_barn": -0.19, "natural_abundance_percent": 7.73, "tests_on_radicals": {"with s-like spin": {"all_electron_a_in_HSE06_MHz": -209, "VASP's_error_percent": {"HSE06": -3, "r²SCAN": -4, "PBEsol": 0}}, "with pure p spin": {"all_electron_a_in_HSE06_MHz": -60.2, "VASP's_error_percent": {"HSE06": -12, "r²SCAN": -18, "PBEsol": 1}}, "VASP's_error_in_b_in_HSE06_percent": -1}}, "¹⁷O": {"I": "5/2", "γ/2π_MHz/T": -5.774, "Q_barn": -0.0256, "natural_abundance_percent": 0.038, "tests_on_radicals": {"with s-like spin": {"all_electron_a_in_HSE06_MHz": -275, "VASP's_error_percent": {"HSE06": 3, "r²SCAN": 15, "PBEsol": 6}}, "with pure p spin": {"all_electron_a_in_HSE06_MHz": -58.8, "VASP's_error_percent": {"HSE06": 5, "r²SCAN": 69, "PBEsol": 19}}, "VASP's_error_in_b_in_HSE06_percent": 2}}, "²⁹Si": {"I": "1/2", "γ/2π_MHz/T": -8.465, "natural_abundance_percent": 4.6832, "tests_on_radicals": {"with s-like spin": {"all_electron_a_in_HSE06_MHz": -416, "VASP's_error_percent": {"HSE06": 1, "r²SCAN": -5, "PBEsol": 2}}, "with pure p spin": {"all_electron_a_in_HSE06_MHz": -145, "VASP's_error_percent": {"HSE06": 3, "r²SCAN": -15, "PBEsol": 8}}, "VASP's_error_in_b_in_HSE06_percent": -1}}}, "about_the_shells": "No symmetry was imposed on the runs. The approximate point group has those of the crystal's operations that keep the nearby atoms within 0.07 Å (0.2 Å in a flexible network, if its bonds match), and the main spins and their couplings within 15%, in HSE06 or on a mesh if one was run. Spins and tensors are averaged over it, since the supercell and its k-point often have less symmetry than the defect. Where they split like nuclei by more than that, the group found is too low. A shell is the nuclei of one element that lie about as far from the defect's middle and whose principal values match within about 5% of the largest, by symmetry or by chance. Its values are their mean, and its place, neighbours and axis are those of one of them. Only the defect's own atoms, those with the most spin and the most strongly coupled are given, and none that lies nearly as close to the defect's image in the next cell. The values are for one frozen structure, whose spin can be gathered on fewer atoms than ESR finds. A real centre that hops or tunnels between like distortions shows their average, and one on another of the host's sites may differ.", "approximate_point_group": "C1", "shells": [{"nucleus": "⁷⁵As", "count": 1, "role": "the defect's own and the one with the most spin in HSE06", "place_Å": "-0.35 -1.13 -0.93", "neighbours": "4 O at 1.73 to 1.86 Å", "spin_on_each_atom": {"HSE06": 0.362, "DD-PBE0": 0.369, "r²SCAN": 0.356, "PBEsol": 0.341}, "spin_in_its_sphere_in_HSE06": {"s": 0.157, "p": 0.073, "d": 0.017}, "isotropic_a_MHz": {"HSE06": 3901, "DD-PBE0": 3972, "r²SCAN": 3808, "PBEsol": 3742}, "axial_b_MHz": {"HSE06": 80.2, "DD-PBE0": 91.0, "r²SCAN": 76.2, "PBEsol": 61.6}, "principal_values_in_HSE06_MHz": [4061, 3849, 3792], "axis_of_b_in_HSE06": "0.82 0.50 0.27", "quadrupole_coupling_eQVzz/h_MHz": {"HSE06": -98.0, "DD-PBE0": -107, "r²SCAN": -95.7, "PBEsol": -80.9}, "η_in_HSE06": 0.64}, {"nucleus": "⁷³Ge", "count": 1, "role": "the defect's own", "place_Å": "0.35 1.13 0.93", "from_the_nearest_atom_with_the_most_spin_Å": 3.0, "neighbours": "4 O at 1.71 to 1.75 Å", "spin_on_each_atom": {"HSE06": -0.003, "DD-PBE0": -0.004, "r²SCAN": -0.003, "PBEsol": 0.0}, "spin_in_its_sphere_in_HSE06": {"s": -0.003, "p": -0.005}, "isotropic_a_MHz": {"HSE06": 9.0, "DD-PBE0": 10.5, "r²SCAN": 8.67, "PBEsol": 6.95}, "axial_b_MHz": {"HSE06": 0.33, "DD-PBE0": 0.41, "r²SCAN": 0.36, "PBEsol": 0.24}, "principal_values_in_HSE06_MHz": [9.66, 8.86, 8.47], "axis_of_b_in_HSE06": "0.41 0.77 0.49", "quadrupole_coupling_eQVzz/h_MHz": {"HSE06": -11.6, "DD-PBE0": -11.9, "r²SCAN": -11.1, "PBEsol": -11.0}, "η_in_HSE06": 0.72}, {"nucleus": "¹⁷O", "count": 1, "place_Å": "-0.88 -0.03 0.48", "from_the_nearest_atom_with_the_most_spin_Å": 1.86, "neighbours": "1 Ge at 1.75 Å and 1 As at 1.86 Å", "spin_on_each_atom": {"HSE06": 0.29, "DD-PBE0": 0.297, "r²SCAN": 0.289, "PBEsol": 0.28}, "spin_in_its_sphere_in_HSE06": {"s": 0.012, "p": 0.25}, "isotropic_a_MHz": {"HSE06": -88.2, "DD-PBE0": -96.9, "r²SCAN": -103, "PBEsol": -79.2}, "core's_part_of_a_in_HSE06_MHz": 42.9, "axial_b_MHz": {"HSE06": -50.8, "DD-PBE0": -52.5, "r²SCAN": -50.5, "PBEsol": -46.8}, "principal_values_in_HSE06_MHz": [-190, -38.4, -36.3], "axis_of_b_in_HSE06": "-0.65 0.40 0.65", "quadrupole_coupling_eQVzz/h_MHz": {"HSE06": 6.98, "DD-PBE0": 7.12, "r²SCAN": 6.72, "PBEsol": 6.6}, "η_in_HSE06": 0.71}, {"nucleus": "¹⁷O", "count": 1, "place_Å": "0.89 -1.87 -2.02", "from_the_nearest_atom_with_the_most_spin_Å": 1.81, "neighbours": "1 Si at 1.63 Å and 1 As at 1.81 Å", "spin_on_each_atom": {"HSE06": 0.242, "DD-PBE0": 0.244, "r²SCAN": 0.245, "PBEsol": 0.239}, "spin_in_its_sphere_in_HSE06": {"s": 0.013, "p": 0.207}, "isotropic_a_MHz": {"HSE06": -103, "DD-PBE0": -112, "r²SCAN": -115, "PBEsol": -93.2}, "core's_part_of_a_in_HSE06_MHz": 34.9, "axial_b_MHz": {"HSE06": -42.9, "DD-PBE0": -43.8, "r²SCAN": -43.6, "PBEsol": -40.5}, "principal_values_in_HSE06_MHz": [-189, -60.6, -60.2], "axis_of_b_in_HSE06": "-0.31 0.64 0.70", "quadrupole_coupling_eQVzz/h_MHz": {"HSE06": -6.13, "DD-PBE0": -6.32, "r²SCAN": -5.91, "PBEsol": -5.71}, "η_in_HSE06": 0.69}, {"nucleus": "¹⁷O", "count": 1, "place_Å": "-1.48 -0.60 -2.13", "from_the_nearest_atom_with_the_most_spin_Å": 1.74, "neighbours": "1 Si at 1.62 Å and 1 As at 1.74 Å", "spin_on_each_atom": {"HSE06": 0.026, "DD-PBE0": 0.023, "r²SCAN": 0.026, "PBEsol": 0.031}, "spin_in_its_sphere_in_HSE06": {"s": 0.006, "p": 0.017}, "isotropic_a_MHz": {"HSE06": -50.8, "DD-PBE0": -47.3, "r²SCAN": -53.6, "PBEsol": -58.0}, "core's_part_of_a_in_HSE06_MHz": 1.95, "axial_b_MHz": {"HSE06": -4.52, "DD-PBE0": -4.31, "r²SCAN": -4.61, "PBEsol": -4.87}, "principal_values_in_HSE06_MHz": [-59.9, -46.5, -46.1], "axis_of_b_in_HSE06": "0.79 0.03 0.61", "quadrupole_coupling_eQVzz/h_MHz": {"HSE06": -7.98, "DD-PBE0": -8.16, "r²SCAN": -7.77, "PBEsol": -7.55}, "η_in_HSE06": 0.3}, {"nucleus": "¹⁷O", "count": 1, "place_Å": "-1.08 -2.61 -0.41", "from_the_nearest_atom_with_the_most_spin_Å": 1.73, "neighbours": "1 Si at 1.63 Å and 1 As at 1.73 Å", "spin_on_each_atom": {"HSE06": 0.028, "DD-PBE0": 0.025, "r²SCAN": 0.028, "PBEsol": 0.034}, "spin_in_its_sphere_in_HSE06": {"s": 0.003, "p": 0.022}, "isotropic_a_MHz": {"HSE06": -25.2, "DD-PBE0": -23.1, "r²SCAN": -27.0, "PBEsol": -29.4}, "core's_part_of_a_in_HSE06_MHz": 3.42, "axial_b_MHz": {"HSE06": -5.6, "DD-PBE0": -5.27, "r²SCAN": -5.67, "PBEsol": -6.12}, "principal_values_in_HSE06_MHz": [-36.4, -19.8, -19.4], "axis_of_b_in_HSE06": "0.71 0.70 0.12", "quadrupole_coupling_eQVzz/h_MHz": {"HSE06": -7.81, "DD-PBE0": -8.0, "r²SCAN": -7.59, "PBEsol": -7.38}, "η_in_HSE06": 0.24}, {"nucleus": "²⁹Si", "count": 1, "place_Å": "-2.96 -0.91 -2.73", "from_the_nearest_atom_with_the_most_spin_Å": 3.18, "neighbours": "4 O at 1.61 to 1.62 Å", "spin_on_each_atom": {"HSE06": 0.005, "DD-PBE0": 0.004, "r²SCAN": 0.005, "PBEsol": 0.006}, "spin_in_its_sphere_in_HSE06": {"s": 0.002, "p": 0.003, "d": 0.001}, "isotropic_a_MHz": {"HSE06": -20.3, "DD-PBE0": -18.3, "r²SCAN": -21.5, "PBEsol": -24.3}, "axial_b_MHz": {"HSE06": -1.38, "DD-PBE0": -1.32, "r²SCAN": -1.39, "PBEsol": -1.48}, "principal_values_in_HSE06_MHz": [-23.1, -19.0, -18.9], "axis_of_b_in_HSE06": "0.93 0.18 0.33"}, {"nucleus": "¹⁷O", "count": 1, "place_Å": "2.24 -1.90 -4.17", "from_the_nearest_atom_with_the_most_spin_Å": 4.22, "neighbours": "2 Si at 1.60 Å", "spin_on_each_atom": {"HSE06": 0.011, "DD-PBE0": 0.01, "r²SCAN": 0.013, "PBEsol": 0.015}, "spin_in_its_sphere_in_HSE06": {"s": 0.001, "p": 0.009}, "isotropic_a_MHz": {"HSE06": -6.46, "DD-PBE0": -6.2, "r²SCAN": -7.67, "PBEsol": -7.14}, "core's_part_of_a_in_HSE06_MHz": 1.44, "axial_b_MHz": {"HSE06": -2.01, "DD-PBE0": -1.8, "r²SCAN": -2.33, "PBEsol": -2.48}, "principal_values_in_HSE06_MHz": [-10.5, -4.52, -4.38], "axis_of_b_in_HSE06": "-0.54 -0.26 0.80", "quadrupole_coupling_eQVzz/h_MHz": {"HSE06": -5.05, "DD-PBE0": -5.15, "r²SCAN": -4.79, "PBEsol": -4.76}, "η_in_HSE06": 0.35}], "agreement_between_methods": {"about": "Each is against HSE06. The overlap is 1 − Σ|s − s′|/Σ(|s| + |s′|) over all atoms, and is 1 where their spins are the same. The counts and the mean are over the shells above that have a principal value of 5 MHz or more in HSE06, and the mean is of the changes' sizes, in the principal value whose axis lies nearest to that of HSE06's largest.", "DD-PBE0": {"overlap_of_the_atoms'_spins": 0.98, "shells_with_the_same_sign_of_a": "8 of 8", "same_strongest_shell": true, "mean_change_in_the_largest_principal_value_percent": 8}, "r²SCAN": {"overlap_of_the_atoms'_spins": 0.99, "shells_with_the_same_sign_of_a": "8 of 8", "same_strongest_shell": true, "mean_change_in_the_largest_principal_value_percent": 7}, "PBEsol": {"overlap_of_the_atoms'_spins": 0.97, "shells_with_the_same_sign_of_a": "8 of 8", "same_strongest_shell": true, "mean_change_in_the_largest_principal_value_percent": 13}}, "host_crystal": {"space_group": "P3_221", "primitive_cell_Å": ["4.9192 0.0000 0.0000", "-2.4596 4.2602 0.0000", "0.0000 0.0000 5.4160"], "supercell_matrix": [[-2, 1, 0], [-2, -3, 0], [2, 1, 2]], "nearest_image_Å": 13}, "run_times": ["a rough start in PBEsol or PBEsol+U, an HSE06 relaxation, and the couplings in HSE06 and then in the three other methods, in VASP (144 atoms): 4,442 s on 16 vCPUs (AMD EPYC)."]}